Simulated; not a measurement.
{"formula": "LaCoRhSn2", "space_group": "P4/nmm", "property": "Mössbauer parameters", "of": {"nucleus": "119Sn"}, "method": {"name": "r²SCAN", "program": "dft", "known_error": "In our tests its isomer shifts missed 27 measured ones by 0.12 mm/s on average, and its splittings were typically a quarter off, and too large for tin(II)."}, "notes": ["The parameters are for atoms at rest. Velocities are for the γ ray of 23.87 keV. The splitting has the sign of eQVzz, for the excited level's tabulated quadrupole moment Q of −132 mb (Stone, IAEA, INDC(NDS)-0833, 2021). A site's number counts its element's sites in the structure's order.", "The hyperfine field rests on the calculated magnetic order, leaves out its orbital and dipolar parts, and isn't given as a value. At Sb in Pd₂MnSb it was 15% too large (Phys. Rev. C 13, OSTI 7362589).", "The isomer shift is against CaSnO₃ or SnO₂, from the density at the nucleus by a straight line that is fitted to the measured shifts of 27 sites. How well it ranks similar crystals hasn't been tested.", "Spin–orbit coupling is left out, which can move the gradients at and beside Sn. In our tests it moved some heavy elements' by next to nothing, and Bi's in Bi₂Se₃ by over half.", "The gradients are those of the magnetic state, whose order, uneven filling of the orbitals or slight distortion can give a site a gradient or an asymmetry that the structure's symmetry forbids.", "The remaining notes are on the crystal's structure and ground state.", "r²SCAN puts the magnetic metals Cr, Fe and Co too low in energy beside many of their compounds, so one that has been made can seem unstable, most of all where that element is among its competing phases.", "r²SCAN can give a metal moments that are too large, or that the real one lacks, and can choose the wrong order."], "caution": "The crystal's structure or ground state is in some doubt; see the notes after the results.", "values": {"sites": {"Sn1": {"isomer_shift_mm_per_s": 1.77, "quadrupole_splitting_mm_per_s": 1.26, "Vzz_1e21_V_per_m2": -15.2, "asymmetry": 0.04, "Vzz_axis": "along c", "contact_hyperfine_field_T": null}, "Sn2": {"isomer_shift_mm_per_s": 1.68, "quadrupole_splitting_mm_per_s": 0.6, "Vzz_1e21_V_per_m2": -7.27, "asymmetry": 0.06, "Vzz_axis": "along c (towards a neighbouring Co)", "contact_hyperfine_field_T": null}}, "mean_isomer_shift_mm_per_s": 1.73}, "structure": {"origin_choice": 2, "cell": {"a": 4.46, "c": 10.595}, "sites": [["La", "2c", 0.25, 0.25, 0.2539], ["Co", "2c", 0.25, 0.25, 0.6303], ["Rh", "2a", 0.75, 0.25, 0], ["Sn", "2b", 0.75, 0.25, 0.5], ["Sn", "2c", 0.25, 0.25, 0.8683]], "relaxed_in": "r²SCAN", "starting_structure": "a calculated one from the Open Quantum Materials Database"}, "ground_state": {"method": "r²SCAN", "program": "dft", "energy_above_hull_meV_per_atom": 124, "magnetic_order": "antiferromagnetic"}, "notes_on_the_results": {"notes": ["At Sn1 the calculation gives a contact hyperfine field of zero.", "At Sn2 the calculation gives a contact hyperfine field of size 1.2 T.", "By Löwdin's projections, Sn1's valence shell holds 1.39 s and 2.92 p electrons, of which the p orbital along the axis of Vzz holds 1.12 electrons, and the two across it 0.90 each on average; Sn2's valence shell holds 1.36 s and 2.87 p electrons, of which the p orbital along the axis of Vzz holds 1.01 electrons, and the two across it 0.93 each on average. These counts move charge from anions to cations, so they compare only between sites with like neighbours, and to about 0.03 electron. In our tests such counts followed large changes of a gradient, but not always those of about 10%. In a few test crystals an s electron was worth about +3.6 mm/s of shift, and a p electron −0.4.", "The remaining notes are on the crystal's structure and ground state.", "In its magnetic order, a distortion strains the crystal by up to 0.5%, which is averaged out in the structure that is given."]}, "run_times": {"this_property": ["r²SCAN single point with electric field gradients, 2 runs (20 atoms, spin-polarised): 76 s (216 k-points) and 96 s (420 k-points) on 16 vCPUs (AMD EPYC).", "r²SCAN single point (20 atoms, 216 k-points, spin-polarised): 90 s on 16 vCPUs (AMD EPYC).", "Together these used 70 vCPU-minutes."]}}